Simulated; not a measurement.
{"formula": "Ba2Sn", "space_group": "Pnma", "property": "point defect", "of": {"defect": "C on Sn's site"}, "method": {"name": "DD-RSH-CAM supercell at one k-point, with the atoms held where r²SCAN left them after a search in PBEsol, and corrected for its size", "program": "VASP 6.6.1, with our DFT code for the band gap and the permittivities, and pydefect 0.10.1 for the correction"}, "notes": ["Charges from +4 to −2 were calculated, in a supercell of 48 atoms whose images lie 13.8 Å apart. There, at one mean-value k-point, away from Γ, VASP relaxed 27 defect structures with PBEsol, and then, with r²SCAN, the best at each charge that the defect held. A relaxation stops, often at its first step in the second functional, once it is predicted to gain under 4 meV more in the first or 8 meV in the second, and that gain is counted. One that runs out of steps may have up to 50 meV left. The size correction (after Kumagai and Oba) uses a static permittivity of 23 to 30 by axis, from our DFT code's perturbation theory with r²SCAN. That functional gives this crystal a direct gap of only 0.25 eV, so the permittivity is a rough one, from a coarse k-mesh that avoids the points of high symmetry.", "VASP then ran DD-RSH-CAM on four of the defect's structures and on the perfect cell, with the atoms held. Those are the states that were stable in r²SCAN or might become so, and the hybrid hasn't tested any other charge. The valence-band top is the perfect cell's highest level, moved by r²SCAN's step from its k-point to the true top, and the gap of 0.2 eV is DD-RSH-CAM's by our DFT code. These values leave out spin–orbit coupling, which hardly changes the ground state's gap. DD-RSH-CAM's share of exact exchange falls from 100% at short range to 6% at long range, which is the inverse of the crystal's electronic permittivity, and is half way between at 0.4 Å."], "caution": "Some of these results are doubtful; see the notes after them.", "values": {"host_band_gap_eV": 0.24, "stable_charges": [2, 0], "further_charges_may_be_stable": true, "transition_levels": [{"charges": "+2/0", "above_valence_band_eV": 0.03, "below_conduction_band_eV": 0.21}]}, "structure": {"cell": {"a": 8.816, "b": 5.672, "c": 10.656}, "sites": [["Ba", "4c", 0.0202, 0.25, 0.178], ["Ba", "4c", 0.1533, 0.25, 0.5795], ["Sn", "4c", 0.2491, 0.25, 0.8975]], "relaxed_in": "r²SCAN", "starting_structure": "a calculated one from the Materials Project"}, "ground_state": {"method": "r²SCAN", "program": "our DFT code", "energy_above_hull_meV_per_atom": 0, "magnetic_order": "none"}, "notes_on_the_results": {"notes": ["Those differ slightly, which adds to the error of any difference between the runs, and can by itself fail a check.", "As the Fermi level rises through the gap, the defect's charge goes from +2 to 0. (+2/0) lies 0.03 eV above the valence-band top and 0.21 eV below the conduction-band bottom. It takes more than one electron at once, but there the charge +1 lies 0.00 eV higher, so near that a negative U isn't shown. No negative state was found to be stable in the gap (though the crossing (0/−1) lies only 0.20 eV inside the conduction band).", "Counting from the valence-band top, the study from r²SCAN's energies, in HSE06's gap of 0.4 eV, has (+2/+1) at 0.12 eV; (+1/0) at 0.15 eV. That puts (+2/+1) 0.25 eV and (+1/0) 0.22 eV below HSE06's conduction-band bottom.", "At a charge of 0, it has 1 Sn at 2.23 Å and 4 Ba at 2.71 to 3.35 Å, where Sn had 9 Ba at 3.49 to 4.20 Å (of which 5 Ba are now 5.92 to 6.28 Å away), and lies 3.8 Å off the site. At a charge of +2, with two unpaired electrons and 47% of the atoms' spin on one C, it has 1 Sn at 2.21 Å and 4 Ba at 2.81 to 3.36 Å, where Sn had 9 Ba at 3.49 to 4.20 Å (of which 5 Ba are now 5.90 to 6.16 Å away), and lies 3.8 Å off the site.", "That near the valence-band top, and at so high a charge, (+2/0) may not lie in the gap at all, given the error of the correction for the cell's size.", "Each charge's spin was chosen at a k-point that splits degenerate levels, and in PBEsol unless another came close there, so a higher one may be the true one. At a charge of 0 and +2 it has moved so far that it is really an interstitial beside a vacancy. An electron that might trap itself beside it wasn't sought. Only the nearest neighbours are listed, so longer bonds may be left out.", "In r²SCAN another spin lay about as low at a charge of +1. The hybrid wasn't run with that spin, so such a charge may be more stable than it seems here.", "The remaining notes are on the crystal's structure and ground state.", "In r²SCAN, a gap as narrow as this crystal's is often half the real one, or less."], "on_the_method": {"known_error": "This sort of defect wasn't checked systematically, but donors' levels deeper than 0.1 eV were 0.4 eV from measured ones on average, and anion vacancies' 0.2 eV."}}, "run_times": {"this_property": ["Our DFT code, r²SCAN DFPT permittivity and Born charges with their ground state (12 atoms, 90 k-points, further k-points of its own for the field's response): 85 s on 16 vCPUs (AMD EPYC).", "Our DFT code, RPA@r²SCAN dielectric matrix at one q-point with its ground state (12 atoms, 2 k-points, 2,223 empty bands, 100 eV screening cutoff): 1.9 min on 16 vCPUs (AMD EPYC).", "Our DFT code, DD-RSH-CAM single point (12 atoms, 45 k-points): 2.0 min on 32 vCPUs (AMD EPYC).", "Our DFT code, DD-RSH-CAM's screened stand-in single point with band energies, 3 runs (12 atoms, 45 k-points): from 3.0 min (bands at 3 k-points) to 4.9 min (bands at 7 k-points) on 32 vCPUs (AMD EPYC), summing to 12 min.", "Our DFT code, r²SCAN single point, 2 runs (12 atoms): 11 s (24 k-points) and 22 s (90 k-points) on 4 vCPUs (AMD EPYC).", "Our DFT code, HSE06 single point with band energies, 2 runs (12 atoms, 45 k-points): 2.4 min (bands at 3 k-points) and 3.1 min (bands at 7 k-points) on 32 vCPUs (AMD EPYC).", "Our DFT code, r²SCAN single point with band energies (12 atoms, 54 k-points, bands at 4 k-points): 16 s on 4 vCPUs (AMD EPYC).", "Our DFT code, r²SCAN DFPT permittivity and Born charges with their ground state (12 atoms, 16 k-points): 3.3 min on 16 vCPUs (AMD EPYC).", "Our DFT code, r²SCAN DFPT Γ-point phonons with their ground state (12 atoms, 16 k-points): 5.2 min on 16 vCPUs (AMD EPYC).", "pydefect, finite-size charge corrections, 33 runs: 2 to 3 s each on 4 vCPUs, summing to 73 s.", "Its runs, timed or not, include those on the perfect crystal, and the semilocal search for the defect's structures."]}}